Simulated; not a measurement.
{"formula": "Fe2ZnGa", "space_group": "P4/mmm", "property": "magnetic moments under pressure", "method": {"name": "r²SCAN, from cells of slightly less and more volume with the shape and atoms relaxed, at 0 K", "program": "dft", "known_error": "In our tests of r²SCAN on three strongly magnetic metals, the net moment's fall with pressure was within 12% of the measured one in two of them, but three times too small in YFe₂, and in 29 crystals whose d ln m/d ln V was 1 or more, another meta-GGA found no magnetic order in half, and typically differed by a factor of two in the rest."}, "notes": ["The remaining notes are on the crystal's structure and ground state.", "r²SCAN puts the magnetic metals Cr, Fe and Co too low in energy beside many of their compounds, so one that has been made can seem unstable, most of all where that element is among its competing phases.", "r²SCAN can give a metal moments that are too large, or that the real one lacks, and can choose the wrong order."], "values": {"log_moment_slope_with_log_volume": 0.65, "hydrostatic_bulk_modulus_GPa": 138}, "structure": {"cell": {"a": 3.666, "c": 3.802}, "sites": [["Fe", "2e", 0, 0.5, 0.5], ["Zn", "1a", 0, 0, 0], ["Ga", "1c", 0.5, 0.5, 0]], "relaxed_in": "r²SCAN", "starting_structure": "a guess, made by putting other elements into a known structure and scaling its cell"}, "ground_state": {"method": "r²SCAN", "program": "dft", "energy_above_hull_meV_per_atom": 22, "magnetic_order": "antiferromagnetic"}, "notes_on_the_results": {"notes": ["With 2% less and more volume (steps of 0.02 in ln V), and the shape and atoms relaxed, in the same magnetic order, the pressure changes by +2.89 and −2.63 GPa, which is a bulk modulus of 138 GPa. Each 1% of volume changes a by 0.33% and c by 0.34%.", "The integral of the spin density's size, which is 1.49 μB per atom, changes by −1.32% when squeezed and by +1.29% when stretched, so d ln m/d ln V is 0.65."]}, "run_times": {"this_property": ["r²SCAN relaxation in a fixed cell, 5 runs (8 atoms, 968 k-points, spin-polarised, 1 step): 7 to 14 s each on 16 vCPUs, summing to 52 s."]}}